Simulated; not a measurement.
{"formula": "Y2MoTe3O12", "space_group": "Pnma", "property": "vacancy", "of": {"defect": "Y vacancy", "charge": 0}, "method": {"name": "r²SCAN+rVV10 supercell, relaxed in a fixed cell", "program": "dft", "known_error": "In 25 pure metals the vacancy's energy was 0.3 eV from the measured one on average and up to 1.1 eV off, and five vacancies other than O's in compounds with a gap were 0.2 to 1.1 eV too low; no alloy or metallic compound was checked, and of magnetic compounds only two oxides, whose O vacancies were 0.3 and 0.9 eV too high."}, "notes": ["Only the neutral defect was calculated, though in a crystal with a gap a charged one may cost less.", "The values leave out spin–orbit coupling.", "The remaining notes are on the crystal's structure and ground state.", "In a wide-gap oxide of Ti, V, Nb, Ta, Mo or W, the gap in r²SCAN+rVV10 is typically 0 to 15% below the measured edge of absorption, by our tests."], "structure": {"cell": {"a": 17.364, "b": 11.098, "c": 5.189}, "sites": [["Y", "8d", 0.0609, 0.0777, 0.2467], ["Mo", "4c", 0.1772, 0.25, 0.7349], ["Te", "4c", 0.4515, 0.25, 0.7807], ["Te", "8d", 0.1709, 0.5863, 0.7279], ["O", "4c", 0.0377, 0.25, 0.4885], ["O", "4c", 0.1197, 0.25, 0.0234], ["O", "4c", 0.2703, 0.25, 0.849], ["O", "4c", 0.3587, 0.25, 0.354], ["O", "8d", 0.0104, 0.6151, 0.0982], ["O", "8d", 0.071, 0.5633, 0.5832], ["O", "8d", 0.1596, 0.5111, 0.0418], ["O", "8d", 0.1716, 0.1181, 0.5354]], "relaxed_in": "r²SCAN+rVV10", "starting_structure": "a measured one from the Crystallography Open Database"}, "values": {"formation_energy_with_its_atom_put_in_its_element_eV": null, "element_as": null, "change_of_net_moment_muB": null}, "ground_state": {"method": "r²SCAN+rVV10", "program": "dft", "energy_above_hull_meV_per_atom": 0, "magnetic_order": "none"}, "notes_on_the_results": {"notes": ["Its energy isn't settled. Of the 104 atoms over 5.0 Å away, it moves 1 by more than the 0.5 Å that is allowed. The largest such move is O's 0.61 Å, so the supercell may be too small for it, or the crystal unstable. In a supercell of 144 atoms that repeats every 10.4 Å, the calculation gave 14.46 eV for the vacancy, against hcp Y (space group P6_3/mmc, ferromagnetic in r²SCAN+rVV10, unlike the real metal; the moments lower that metal by about 40 meV per Y atom). The cell's net moment changed by 1.00 μB. A lone vacancy's energy in this crystal may be very different, so nothing here counts as a value. A learned potential (PET-OMat) gave DFT its first guess. Eight further starting structures for DFT had a new bond between two of the vacancy's anions, or one anion moved into the empty site. Those gave no clearly lower form."]}, "run_times": {"this_property": ["Choice of a supercell: 2 s on 16 vCPUs (AMD EPYC).", "The learned potential PET-OMat, relaxations of a supercell with a vacancy (143 atoms, 1 defect position): 5.2 min on 16 vCPUs (AMD EPYC).", "r²SCAN+rVV10 relaxation in a fixed cell, 23 runs (4 k-points): from 92 s (144 atoms, 7 steps) to 6.5 min (143 atoms, spin-polarised, 16 steps) on 16 vCPUs (AMD EPYC), summing to 82 min.", "r²SCAN+rVV10 single point, 26 runs: from 15 s (72 atoms, 8 k-points) to 2.5 min (143 atoms, 8 k-points, spin-polarised) on 16 vCPUs (AMD EPYC), summing to 38 min.", "Together these used 34 vCPU-hours.", "Its runs, timed or not, include those on the perfect crystal, but not any shared ones behind its element's energy."]}}